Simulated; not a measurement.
{"formula": "V6O5F19", "space_group": "Cm", "property": "band gap and magnetic moments under pressure", "method": {"name": "r²SCAN+U+rVV10 (U = 1 eV on V), from cells of slightly less and more volume with the shape and atoms relaxed, at 0 K", "program": "dft", "known_error": "In our tests of r²SCAN on nine mostly stiff crystals without moments, the gap's dE/d ln V was on average 1.0 eV from the measured one and its dE/dP 7 meV per GPa, though a soft crystal's error per GPa can be many times that, and those tests say nothing of a magnet's slopes."}, "notes": ["Its molecules, chains or layers are only weakly bound to one another, so the modulus, and any slope per GPa, is rough.", "The remaining notes are on the crystal's structure and ground state.", "In our tests on five chlorides and bromides, the gap in r²SCAN with a U was up to 1.5 eV too narrow. We have tested no fluoride, whose gap may be several eV too narrow.", "r²SCAN+U+rVV10 can choose the wrong magnetic order, or give one to a crystal that really has none.", "A U can give moments to a compound with one d electron that really has none, as it does the metal SrVO₃, and VO₂, whose ions really pair."], "caution": "Some of these results are doubtful; see the notes after them.", "structure": {"cell": {"a": 5.469, "b": 23.8, "c": 5.479, "beta": 91.06}, "sites": [["V", "2a", 0, 0, 0], ["V", "2a", 0.4745, 0, 0.5254], ["V", "4b", 0.0445, 0.1667, 0.544], ["V", "4b", 0.4935, 0.1667, 0.0471], ["O", "2a", 0.269, 0, 0.7275], ["O", "4b", 0.2508, 0.1664, 0.7552], ["O", "4b", 0.2924, 0.1665, 0.2548], ["F", "2a", 0.2608, 0, 0.2423], ["F", "2a", 0.751, 0, 0.7349], ["F", "2a", 0.7695, 0, 0.2287], ["F", "4b", 0.0175, 0.2631, 0.962], ["F", "4b", 0.0215, 0.4035, 0.964], ["F", "4b", 0.0228, 0.072, 0.9634], ["F", "4b", 0.0236, 0.0964, 0.4597], ["F", "4b", 0.0238, 0.4292, 0.4678], ["F", "4b", 0.028, 0.2371, 0.4603], ["F", "4b", 0.2729, 0.3328, 0.2145], ["F", "4b", 0.2729, 0.333, 0.7098]], "relaxed_in": "r²SCAN+U+rVV10 (U = 1 eV on V)", "starting_structure": "a calculated one from the Materials Project"}, "values": {"gap_slope_with_pressure_meV_per_GPa": -11.7, "gap_slope_with_log_volume_eV": 0.3, "least_direct_gap_slope_with_log_volume_eV": 0.3, "log_moment_slope_with_log_volume": null, "hydrostatic_bulk_modulus_GPa": 25.7}, "ground_state": {"method": "r²SCAN+U+rVV10", "program": "dft", "energy_above_hull_meV_per_atom": 15, "band_gap_eV": 1.82, "magnetic_order": "antiferromagnetic"}, "notes_on_the_results": {"notes": ["With 2% less and more volume (steps of 0.02 in ln V), and the shape and atoms relaxed, in the same magnetic order, the pressure changes by +0.56 and −0.47 GPa, which is a bulk modulus of 25.7 GPa. Each 1% of volume changes a by 0.21%, b by 0.66% and c by 0.13%, and the angles too.", "The r²SCAN+U+rVV10 gap changes by −6 meV when squeezed and by +6 meV when stretched, so dE/d ln V is 0.30 eV and dE/dP is −11.7 meV per GPa.", "The gap stays direct, so the least direct gap has nearly the same slope.", "The moments are too weak for a slope, at 0.042 μB per atom. From the squeezed cell to the stretched one, the integral of the spin density's size is 0.042, 0.042 and 0.042 μB per atom.", "A slope of under 1 eV in the volume is within the method's error, so even its sign is unsure.", "The remaining notes are on the crystal's structure and ground state.", "The crystal's relaxation began in space group P1 with 30 atoms in the primitive cell, and ended within 0.03 Å of the higher symmetry of space group Cm."]}, "run_times": {"this_property": ["r²SCAN+U+rVV10 relaxation in a fixed cell, 11 runs (60 atoms, 60 k-points, spin-polarised): from 1.8 min (1 step) to 15 min (9 steps) on 16 vCPUs, summing to 83 min.", "r²SCAN+U+rVV10 single point with band energies, 3 runs (60 atoms, 60 k-points, bands at 37 k-points, spin-polarised): 1.8 to 2.1 min each on 16 vCPUs (AMD EPYC), summing to 5.8 min.", "Together these used 24 vCPU-hours."]}}